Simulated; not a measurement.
{"title": "Selective deposition: Mo(CO)₆ [hexacarbonylmolybdenum] on a layer of the inhibitor Si(nPr)Cl₃ [trichloro(propyl)silane] on amorphous Al₂O₃ with 7.2 OH per nm²", "layer": {"each_molecule_binds_by": "Si(nPr)Cl₃ + H* → SiC₃H₇Cl₂* + HCl", "molecules_in_the_full_cell": 3, "molecules_per_nm2": 2.7, "note": "The layer is taken as given here, whether or not it would form and last at a process's temperature."}, "notation": "A star marks what is bound to the surface, and an inhibitor's group is written as its formula in square brackets.", "series": [{"series": "Selective deposition: Mo(CO)₆ [hexacarbonylmolybdenum] on a layer of Si(nPr)Cl₃ [trichloro(propyl)silane] on each surface", "what_changes": "the surface"}, {"series": "Selective deposition: each precursor on a layer of Si(nPr)Cl₃ [trichloro(propyl)silane] on amorphous Al₂O₃ with 7.2 OH per nm²", "what_changes": "the precursor"}, {"series": "Selective deposition: Mo(CO)₆ [hexacarbonylmolybdenum] on a layer of each inhibitor on amorphous Al₂O₃ with 7.2 OH per nm²", "what_changes": "the inhibitor"}], "method": {"slab": "The slab was cut from a glass that the learned potential PET-MAD-S 1.6 quenched from the melt, and that r²SCAN+rVV10 relaxed to zero stress. Its lower part is held, and carries three split water molecules. That potential placed the water, and annealed the slab, and r²SCAN+rVV10 then chose among several forms. Learned potentials proposed the layer's packing. For this record DFT relaxed all but the 52 held atoms of the slab's 147 (Al₃₆Si₃C₉H₃₂O₆₁Cl₆), in a periodic cell of 10.36 by 10.70 Å at 90° (1.11 nm²) that is 32.5 Å high. Those atoms and that height are the full layer's.", "dft": "Plane-wave PAW DFT, with a cutoff of 540 eV (around which the plane waves fade out), the Γ point alone, Gaussian smearing of 0.01 eV and a dipole correction. Each gas is one molecule in a box, at the same cutoff. Structures were converged on r²SCAN+rVV10's own forces, to 0.05 eV/Å, or at worst 0.1, unless a doubt says otherwise, by our optimiser, in which a learned potential only chooses the next point. Each energy is then a single point with a search for lower electronic states, magnetic ones included. The values in HSE06-D3(BJ), optB88-vdW, rev-vdW-DF2 and ωB97M-V are such single points on r²SCAN+rVV10's structures, and not those methods' own minima or saddles.", "search": "The structures were proposed by the potential PET-MAD (PET-MAD-S 1.6, learned from r²SCAN without spin), with D3(BJ) added. For binding, the whole precursor was dropped on the layer from up to 32 starts, and the lowest were briefly annealed with the layer. A reaction's own start counts as bound too, unless the potential's way in to it has a hump that would hinder it. A lower start behind such a hump is noted, or listed as a reaction if it binds by over 1.8 eV. Each search's energies count from the lowest, in DFT, of a few forms of the layer alone, among them any lower one that it had itself made. These reactions were searched, unless a note says otherwise: up to three sorts with the face itself, at the roomiest places that the layer leaves, and the likeliest of a few sorts of attack on the inhibitor. For each, the precursor was lowered into the layer from up to 32 starts, held with its bonds half made, and annealed. The lowest structures were climbed to saddles, or scanned along those bonds. Where the top was low, the precursor was also drawn back out by stages, to look for a higher point on its way in. DFT then converged the best path's top and its products, but didn't follow the path between them. A saddle has a negative curvature in DFT along the reacting bonds, and may have soft unstable motions besides. Where none was reached, the top is a structure that springs held, without the springs' energy, which can lie above or below the true saddle. Where the way in has a top too, the values are for the one whose free energy at 500 K is estimated to be higher, and each rate takes whichever is higher by its own method and temperature. A second learned potential also annealed some of the best structures, and its structure is used where DFT found that clearly lower. A lower pose or path, or another reaction altogether, may exist.", "states": "All of these are r²SCAN+rVV10's, unless a key names another method. An atom's number is its place in the cell, and a bonded neighbour is any atom within about 1.3 times the sum of the covalent radii, which at a saddle can be a mere contact. Energies count from the surface before the step, with any arriving gas far away. A slab's gap and edges are those of the whole thin slab at its k-points, surface states and underside included, so they aren't the material's own. The dipole is the whole cell's, and is positive where its positive end is on top. The room above a site is the mean distance to the inhibitors' nearest heavy atom from points 1.5, 3 and 4.5 Å above it, each counted up to 6 Å. Positions are those of the precursor and the atoms that hold it, with the vacuum along +z.", "rates": "Rates are by transition-state theory, from each named method's energies on r²SCAN+rVV10's structures, with a value for each temperature. The spread is the range of the methods' logarithms. rev-vdW-DF2 and optB88-vdW are close kin, so their agreement shows little. Gases are ideal, with their translation, rigid rotation, symmetry number and spin. Calculated vibrations are r²SCAN+rVV10's harmonic ones, of the whole molecule and of the surface's light atoms that it engages. A small imaginary one counts as real, and any under 50 cm⁻¹ is raised to that. Estimated vibrations come from a rule of ours, which turns a gas's rigid motions into soft vibrations and is fitted to calculated ones, so their prefactors are only typical ones. On 919 calculated states, most of them outside that fit, it misses the free energy's thermal part by 12% on average (about 13-fold in a rate at 280 °C), and by far more with bulky ligands, so it's shifted to match a like calculated state where there is one. For a bulky precursor that is bonded or reacting on an insulator's layer, that shift instead comes from fits of ours to how tightly its structure is held, made on about 4,000 calculated states. With each face left out in turn, they miss those states' thermal part by 5% on average (about threefold in a rate at 250 °C). They're less sure in the most crowded states, and at a top that is no saddle. Every site is taken to cover 0.2 nm², to match the calculated one, to ignore its neighbours and to trap each molecule that strikes it while it's empty. Desorption follows from that by detailed balance. “At once” marks a constant over kT/h, about 10¹³ s⁻¹, where this theory fails and no spread is given. A reaction's rate is how fast an unreacted site is converted for good, if that were its only reaction. A product can fall back until its by-product leaves, or until a further step uses it up, which is assumed to take a second. Only the time that a site spends unreacted is counted, so a rate can exceed that step's. The rate includes the wait for a molecule, so it can't exceed the collisions, and methods that all reach that limit may still differ on the barrier. Tunnelling, other conformers and a weakly bound molecule's free gliding are left out, so the spread isn't the whole error. These are single steps on an ideal face, and not rates of growth."}, "known_errors": ["This method's transition states missed our check against measurements: r²SCAN+rVV10 put 18 of 19, mostly of small molecules on silicon and metals, lower against the gas than experiments do, and was off by 0.38 eV on average (76% of their mean size, or 3.7 decades in a rate at 250 °C), and rev-vdW-DF2 by 0.30 eV (59%). A second check judged r²SCAN+rVV10's mean errors by pass marks that we fixed beforehand. Its measurements are mostly of small molecules, and its desorptions mostly of weakly bound ones, near 200 K. The 55 free-energy barriers to desorption from metals were 22% off, mostly too high, which passes, but is no better than guessing one value for all (rev-vdW-DF2 was 30% off, mostly too low, and misses). Without Au and Ag r²SCAN+rVV10's error is 32%, which would miss. The 31 on bare oxides and graphite were 18% off, which passes (rev-vdW-DF2 was 29% off, and misses). The 20 prefactors of desorption were 1.5 decades off, mostly too high, which only just passes, but is no better than guessing one value for all. The 16 free-energy barriers to a first reaction on metals were 26% off, mostly too low, which misses (rev-vdW-DF2 was 26% off, mostly too low, and misses). The 14 free-energy barriers to a layer's decomposition on metals were 51% off, mostly too high, which misses, and is no better than guessing one value for all (rev-vdW-DF2 was 50% off, and misses). The worst was four times too high, in a perfect layer that left its fragments no free site, and 3 more layers gave no value. The 10 chances that a precursor reacts at a collision were 4.2 decades off, too high in 8, which misses, and is no better than guessing one value for all (rev-vdW-DF2 was 4.0 decades off, too high in 8, and misses). About half of those references are our estimates from the dose that saturates a face, whereas the calculation is for its best site. The 12 chances that H₂ or CH₄ reacts at a collision with a metal were 1.6 decades off, too high in 12, which passes (rev-vdW-DF2 was 1.0 decades off, too high in 10, and passes). The 43 full layers' densities were 27% off, which misses. On metals the outcome was right for 42 of 43 molecules that react on heating, and 18 of 27 that leave whole, which misses. Another 5 of its slowest cases hadn't ended. No rate was checked for a precursor of Mo, Ru or Hf, on a native oxide, or for any precursor on a layer.", "The layer is one packing in a small periodic cell, on an ideal slab, and a missing molecule repeats in every cell. A real layer has a range of gaps, and boundaries and dirt, and can spread aside to make room. A co-reactant can also change it, as by hydrolysing a silane's remaining ligands. So these numbers don't say whether a real film grows. No barrier in a layer has been checked against a measurement.", "Forty cases on layers were searched again, from another seed and with twice the effort. In r²SCAN+rVV10, 76 bound states moved by 0.06 eV on average (5% of the binding), and three were lower by 0.2 to 0.9 eV. 126 reactions' tops moved by 0.15 eV (13% of their mean distance from the gas's level): 12 were lower by 0.2 to 1.3 eV, and 14 higher by 0.2 to 1.0. So the fastest rate at 250 °C moved over a hundredfold on 17 of 75 faces. Both searches share their potentials and their rules for sites, and can miss the same path.", "Outside the rates, energies are electronic ones, extrapolated to no smearing, with no zero-point, thermal or entropy terms and no spin–orbit coupling. They hold for this slab and coverage, and the slab's size wasn't varied for this case.", "These are calculated steps on ideal slabs, and no forecast of whether or where a film grows, even where the methods agree. A rule that we built on such steps called 22 of 50 published cases of selective deposition rightly (44%), where always saying “no selectivity” gets 25.", "The Al₂O₃ slab isn't in its lowest form. The values here count from the slab as it was prepared, unless they say otherwise."], "doubts": ["This is one patch of 1.1 nm² of one glass, whose sites differ from each other and from other patches'."], "on_the_full_layer": {"the_layer_alone": {"room_above_the_roomiest_site_Å": 3.0, "gap_eV": {"r²SCAN+rVV10": 4.66, "HSE06-D3(BJ)": 5.71}, "band_edges_from_the_vacuum_eV": {"r²SCAN+rVV10": {"highest_filled": -6.84, "lowest_empty": -2.18}, "HSE06-D3(BJ)": {"highest_filled": -7.68, "lowest_empty": -1.97}}, "dipole_e_Å": -0.29}, "binding": {"value": {"quantity": "adsorption energy of the whole precursor, which is negative where it binds", "eV": {"r²SCAN+rVV10": -0.72, "HSE06-D3(BJ)": -0.78, "optB88-vdW": -0.96, "rev-vdW-DF2": -0.61, "ωB97M-V": -0.8}, "agreement": "The slab's 5 methods with dispersion agree on the sign, and span 0.35 eV, or 49% of r²SCAN+rVV10's value."}, "held_by": "no bond or hydrogen bond, going by distances", "shortest_distances_Å": {"its O to the face's H": 2.32}, "height_of_its_Mo_above_the_undisturbed_layer's_highest_heavy_atom_Å": -0.5, "bader_charge_of_the_bound_molecule_e": -0.03}, "reactions": [{"sort": "loss of its CO to the gas", "equation": "Mo(CO)₆ → Mo(CO)₅* + CO", "outcome": "DFT converged a saddle, which in the learned potential leads from the whole precursor to the products.", "doubts": ["Its way in between the inhibitors wasn't followed all the way from the gas, and may have a higher point."], "values": [{"quantity": "energy of the saddle, from the layer and the gas apart", "eV": {"r²SCAN+rVV10": 2.8, "HSE06-D3(BJ)": 2.9, "optB88-vdW": 2.48, "rev-vdW-DF2": 2.92, "ωB97M-V": 2.65}, "agreement": "The slab's 5 methods with dispersion agree on the sign, and span 0.44 eV, or 16% of r²SCAN+rVV10's value."}, {"quantity": "barrier, from the bound precursor to the saddle", "eV": {"r²SCAN+rVV10": 3.51, "HSE06-D3(BJ)": 3.68, "optB88-vdW": 3.44, "rev-vdW-DF2": 3.52, "ωB97M-V": 3.45}, "agreement": "The slab's 5 methods with dispersion span 0.24 eV, or 7% of r²SCAN+rVV10's value."}, {"quantity": "reaction energy with all the products on the surface, from the layer and the gas apart", "eV": {"r²SCAN+rVV10": 2.43, "HSE06-D3(BJ)": 2.47, "optB88-vdW": 2.15, "rev-vdW-DF2": 2.6, "ωB97M-V": 2.16}, "agreement": "The slab's 5 methods with dispersion agree on the sign, and span 0.45 eV, or 19% of r²SCAN+rVV10's value."}, {"quantity": "reaction energy with its last product in the gas, from the layer and the gas apart", "eV": {"r²SCAN+rVV10": 2.59, "HSE06-D3(BJ)": 2.65, "optB88-vdW": 2.39, "rev-vdW-DF2": 2.75, "ωB97M-V": 2.33}, "agreement": "The slab's 5 methods with dispersion agree on the sign, and span 0.42 eV, or 16% of r²SCAN+rVV10's value."}], "states": [{"state": "the reaction's top", "energy_eV": 2.8, "lengths_Å": {"Mo148–O100": 2.74, "Mo148–C151": 2.83}, "height_of_its_Mo_above_the_undisturbed_layer's_highest_heavy_atom_Å": -2.3, "other_changes_among_the_surface's_own_bonds": "Al63–O77 and Al75–O100 parted", "bonded_neighbours_Å": {"O100": "H101 0.96, Al84 1.77", "Mo148": "C157 1.93, C159 2.02, C155 2.03, C153 2.04, C149 2.06", "C151": "O152 1.13"}, "bader_charges_e": {"O100": -1.42, "Mo148": 1.47, "C151": 1.11}, "gap_eV": {"r²SCAN+rVV10": 2.49, "HSE06-D3(BJ)": 3.01}, "dipole_e_Å": -1.0}, {"state": "the products on the surface", "energy_eV": 2.43, "lengths_Å": {"Mo148–O100": 2.33, "Mo148–C151": 5.89}, "height_of_its_Mo_above_the_undisturbed_layer's_highest_heavy_atom_Å": -2.9, "other_changes_among_the_surface's_own_bonds": "Al63–O77 and Al75–O100 parted", "bonded_neighbours_Å": {"O100": "H101 0.96, Al84 1.79, Mo148 2.33", "Mo148": "C157 1.95, C159 2.00, C155 2.02, C153 2.05, C149 2.07, O100 2.33", "C151": "O152 1.13"}, "bader_charges_e": {"O100": -1.41, "Mo148": 1.49, "C151": 1.2}, "gap_eV": {"r²SCAN+rVV10": 2.49, "HSE06-D3(BJ)": 3.04}, "dipole_e_Å": -0.97}, {"state": "the surface without what leaves", "energy_eV": 2.59, "lengths_Å": {"Mo148–O100": 2.33}, "height_of_its_Mo_above_the_undisturbed_layer's_highest_heavy_atom_Å": -2.9, "other_changes_among_the_surface's_own_bonds": "Al63–O77 and Al75–O100 parted", "bonded_neighbours_Å": {"O100": "H101 0.96, Al84 1.79, Mo148 2.33", "Mo148": "C157 1.95, C159 2.00, C155 2.02, C153 2.05, C149 2.07, O100 2.33"}, "bader_charges_e": {"O100": -1.41, "Mo148": 1.49}, "gap_eV": {"r²SCAN+rVV10": 2.52, "HSE06-D3(BJ)": 3.07}, "dipole_e_Å": -0.96}], "positions_Å": {"the reaction's top": "Al84 7.26 -0.03 16.41; O100 5.94 0.72 17.32; H101 5.33 0.12 17.75; Mo148 6.51 1.89 19.73; C149 6.15 0.42 21.14; O150 5.93 -0.29 22.00; C151 3.93 0.72 19.58; O152 3.11 0.54 20.34; C153 8.34 1.17 19.18; O154 9.46 0.96 19.05; C155 5.20 3.08 20.72; O156 4.73 3.84 21.44; C157 7.59 2.68 21.11; O158 8.23 3.11 21.98; C159 6.80 3.35 18.36; O160 7.00 4.15 17.57"}}], "not_searched": ["No attack on the inhibitor was searched, since none of the usual sorts suits it and this precursor."], "rates": {"celsius": [150, 250, 350], "gas_pressure_Pa": 10, "log10_collisions_with_a_site_per_second": [4.2, 4.2, 4.1], "the_whole_molecule": {"vibrations": "estimated", "entropy_of_adsorption_J_per_mol_K_at_250_C_and_1_bar": -162, "desorption": {"log10_prefactor_per_second_at_250_C": 16.4, "arrhenius_activation_energy_eV_at_250_C": {"r²SCAN+rVV10": 0.6, "rev-vdW-DF2": 0.49, "optB88-vdW": 0.85, "HSE06-D3(BJ)": 0.67, "ωB97M-V": 0.69}, "log10_rate_constant_per_second": {"r²SCAN+rVV10": [9.2, 10.6, 11.5], "rev-vdW-DF2": [10.5, 11.7, 12.4], "optB88-vdW": [6.3, 8.3, 9.6], "HSE06-D3(BJ)": [8.4, 10.0, 11.0], "ωB97M-V": [8.2, 9.8, 10.8], "spread": [4.2, 3.4, 2.8]}}, "log10_share_of_sites_taken_if_it_did_not_react": {"r²SCAN+rVV10": [-5.0, -6.5, -7.4], "rev-vdW-DF2": [-6.3, -7.5, -8.3], "optB88-vdW": [-2.1, -4.1, -5.5], "HSE06-D3(BJ)": [-4.2, -5.8, -6.9], "ωB97M-V": [-4.0, -5.6, -6.7], "spread": [4.2, 3.4, 2.8]}}, "reactions": [{"equation": "Mo(CO)₆ → Mo(CO)₅* + CO", "vibrations": "estimated", "over_its_transition_state_from_the_bound_molecule": {"log10_prefactor_per_second_at_250_C": 11.4, "arrhenius_activation_energy_eV_at_250_C": {"r²SCAN+rVV10": 3.5, "rev-vdW-DF2": 3.51, "optB88-vdW": 3.43, "HSE06-D3(BJ)": 3.67, "ωB97M-V": 3.44}, "log10_rate_constant_per_second": {"r²SCAN+rVV10": [-30.3, -22.4, -16.9], "rev-vdW-DF2": [-30.4, -22.4, -17.0], "optB88-vdW": [-29.4, -21.6, -16.3], "HSE06-D3(BJ)": [-32.3, -24.0, -18.3], "ωB97M-V": [-29.6, -21.8, -16.4], "spread": [2.9, 2.4, 2.0]}}, "log10_reverse_rate_constant_per_second": {"r²SCAN+rVV10": [8.0, 8.8, 9.4], "rev-vdW-DF2": [8.6, 9.3, 9.7], "optB88-vdW": [8.5, 9.2, 9.7], "HSE06-D3(BJ)": [7.2, 8.2, 8.8], "ωB97M-V": [6.5, 7.6, 8.4], "spread": [2.1, 1.7, 1.3]}, "desorption_of_its_by_product": "at once", "log10_chance_that_a_colliding_molecule_reacts_before_it_leaves": {"r²SCAN+rVV10": [-39.5, -33.0, -28.5], "rev-vdW-DF2": [-41.0, -34.1, -29.4], "optB88-vdW": [-35.7, -29.9, -25.9], "HSE06-D3(BJ)": [-40.8, -34.0, -29.3], "ωB97M-V": [-37.8, -31.6, -27.3], "spread": [5.3, 4.2, 3.5]}, "log10_rate_per_site_per_second": {"r²SCAN+rVV10": [-35.3, -28.8, -24.3], "rev-vdW-DF2": [-36.8, -30.0, -25.3], "optB88-vdW": [-31.6, -25.8, -21.8], "HSE06-D3(BJ)": [-36.6, -29.8, -25.2], "ωB97M-V": [-33.6, -27.4, -23.2], "spread": [5.2, 4.2, 3.5]}}]}}, "on_the_layer_with_one_molecule_missing": {"the_layer_alone": {"room_above_the_roomiest_site_Å": 4.0, "gap_eV": {"r²SCAN+rVV10": 4.63, "HSE06-D3(BJ)": 5.69}, "band_edges_from_the_vacuum_eV": {"r²SCAN+rVV10": {"highest_filled": -6.64, "lowest_empty": -2.01}, "HSE06-D3(BJ)": {"highest_filled": -7.48, "lowest_empty": -1.8}}, "dipole_e_Å": -0.18}, "binding": {"value": {"quantity": "adsorption energy of the whole precursor, which is negative where it binds", "eV": {"r²SCAN+rVV10": -0.82, "HSE06-D3(BJ)": -0.92, "optB88-vdW": -1.04, "rev-vdW-DF2": -0.67, "ωB97M-V": -0.9}, "agreement": "The slab's 5 methods with dispersion agree on the sign, and span 0.37 eV, or 45% of r²SCAN+rVV10's value."}, "held_by": "hydrogen bonding of its O to the face's H", "shortest_distances_Å": {"its O to the face's H": 2.23}, "height_of_its_Mo_above_the_undisturbed_layer's_highest_heavy_atom_Å": -1.8, "bader_charge_of_the_bound_molecule_e": -0.04}, "reactions": [{"sort": "loss of its CO to the gas", "equation": "Mo(CO)₆ → Mo(CO)₅* + CO"}], "not_searched": ["No attack on the inhibitor was searched, since none of the usual sorts suits it and this precursor."], "rates": {"celsius": [150, 250, 350], "gas_pressure_Pa": 10, "log10_collisions_with_a_site_per_second": [4.2, 4.2, 4.1], "the_whole_molecule": {"vibrations": "estimated", "entropy_of_adsorption_J_per_mol_K_at_250_C_and_1_bar": -162, "desorption": {"log10_prefactor_per_second_at_250_C": 16.4, "arrhenius_activation_energy_eV_at_250_C": {"r²SCAN+rVV10": 0.71, "rev-vdW-DF2": 0.56, "optB88-vdW": 0.93, "HSE06-D3(BJ)": 0.81, "ωB97M-V": 0.78}, "log10_rate_constant_per_second": {"r²SCAN+rVV10": [7.9, 9.6, 10.7], "rev-vdW-DF2": [9.8, 11.1, 11.9], "optB88-vdW": [5.3, 7.5, 8.9], "HSE06-D3(BJ)": [6.7, 8.6, 9.8], "ωB97M-V": [7.1, 8.9, 10.1], "spread": [4.5, 3.6, 3.0]}}, "log10_share_of_sites_taken_if_it_did_not_react": {"r²SCAN+rVV10": [-3.7, -5.4, -6.5], "rev-vdW-DF2": [-5.6, -6.9, -7.8], "optB88-vdW": [-1.2, -3.3, -4.8], "HSE06-D3(BJ)": [-2.5, -4.5, -5.7], "ωB97M-V": [-2.9, -4.7, -6.0], "spread": [4.4, 3.6, 3.0]}}, "reactions": [{"equation": "Mo(CO)₆ → Mo(CO)₅* + CO"}]}}, "run_times": ["annealing of the layer with the learned potential PET-MAD and D3(BJ), 2 runs (135 to 147 atoms): 461 to 1,054 s each on 16 vCPUs (AMD EPYC).", "search for the precursor's poses on the layer with the learned potential PET-MAD and D3(BJ), 2 runs (148 to 160 atoms): 724 to 980 s each on 16 vCPUs (AMD EPYC).", "search for the precursor's reaction in the layer with the learned potential PET-MAD and D3(BJ), 2 runs (148 to 160 atoms): 3,198 to 3,415 s each on 16 vCPUs (AMD EPYC).", "r²SCAN+rVV10 relaxation of a molecule in the DFT code, with the learned potential PET-MAD choosing the steps, 2 runs (2 to 13 atoms): 14 to 85 s each on 8 vCPUs (AMD EPYC).", "r²SCAN+rVV10 single point of a molecule in the DFT code, with a search for lower electronic states, 2 runs (2 to 13 atoms): 18 to 46 s each on 8 vCPUs (AMD EPYC).", "r²SCAN+rVV10 relaxation, with the learned potential PET-MAD choosing the steps, 18 runs (135 to 160 atoms): 31 to 334 s each on 16 vCPUs (AMD EPYC, Intel Xeon).", "anneals by molecular dynamics, and relaxations with a learned potential, and not DFT, 4 runs (148 to 160 atoms): 43 to 142 s each on one shared H100.", "r²SCAN+rVV10 single point, with a search for lower electronic states, 11 runs (135 to 160 atoms): 45 to 300 s each on 16 vCPUs (AMD EPYC, Intel Xeon).", "r²SCAN+rVV10 search for a saddle in the DFT code, with the learned potential PET-MAD choosing the steps, 3 runs (148 to 160 atoms): 98 to 168 s each on 16 vCPUs (AMD EPYC).", "rev-vdW-DF2 single point, with a search for lower electronic states, 3 runs (135 to 147 atoms): 42 to 78 s each on 16 vCPUs (AMD EPYC, Intel Xeon).", "optB88-vdW single point, with a search for lower electronic states, 3 runs (135 to 147 atoms): 32 to 150 s each on 16 vCPUs (AMD EPYC, Intel Xeon).", "HSE06-D3(BJ) single point, with a search for lower electronic states, 3 runs (135 to 147 atoms): 150 to 461 s each on 16 vCPUs (AMD EPYC, Intel Xeon).", "ωB97M-V single point, with a search for lower electronic states, 3 runs (135 to 147 atoms): 492 to 1,619 s each on 16 vCPUs (AMD EPYC, Intel Xeon).", "rev-vdW-DF2 single point of a molecule in the DFT code, with a search for lower electronic states, 2 runs (2 to 13 atoms): 12 to 25 s each on 8 vCPUs (AMD EPYC).", "optB88-vdW single point of a molecule in the DFT code, with a search for lower electronic states, 2 runs (2 to 13 atoms): 10 to 25 s each on 8 vCPUs (AMD EPYC).", "HSE06-D3(BJ) single point of a molecule in the DFT code, with a search for lower electronic states (13 atoms): 9 s on one H200.", "ωB97M-V single point of a molecule in the DFT code, with a search for lower electronic states (13 atoms): 17 s on one H200.", "HSE06-D3(BJ) single point of a molecule in the DFT code, with a search for lower electronic states (2 atoms): 11 s on 8 vCPUs (AMD EPYC).", "ωB97M-V single point of a molecule in the DFT code, with a search for lower electronic states (2 atoms): 28 s on 8 vCPUs (AMD EPYC).", "rev-vdW-DF2 single points on 4 structures in the DFT code, with a search for lower electronic states, 2 runs (148 to 160 atoms): 711 to 755 s each on 16 vCPUs (Intel Xeon).", "optB88-vdW single points on 4 structures in the DFT code, with a search for lower electronic states, 2 runs (148 to 160 atoms): 157 to 195 s each on 16 vCPUs (AMD EPYC).", "HSE06-D3(BJ) single points on 4 structures in the DFT code, with a search for lower electronic states, 2 runs (148 to 160 atoms): 760 to 2,263 s each on 16 vCPUs (AMD EPYC, Intel Xeon).", "ωB97M-V single points on 4 structures in the DFT code, with a search for lower electronic states, 2 runs (148 to 160 atoms): 3,231 to 9,427 s each on 16 vCPUs (AMD EPYC, Intel Xeon).", "r²SCAN+rVV10 force constants by finite differences in the DFT code (148 atoms): 1,302 s on 16 vCPUs (Intel Xeon).", "r²SCAN+rVV10 force constants by finite differences in the DFT code (13 atoms): 432 s on 8 vCPUs (AMD EPYC)."]}